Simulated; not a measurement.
{"material": "amorphous In₅₄Ga₃₆W₁₀ oxide", "family": "amorphous oxide semiconductors", "design": {"base": "In", "second": "W", "second_percent": 10, "third": "Ga", "third_percent": 36, "fourth": null, "fourth_percent": 0}, "nominal_atomic_percent": {"Ga": 13.58, "In": 20.38, "O": 62.26, "W": 3.77}, "method": "One cell of this glass, which learned potentials quenched from the melt and DFT then relaxed. One cell's values scatter about the glass's. Springs kept the hot anions from pairing. So fast a quench leaves more disorder than a real glass has, and the composition may really crystallise or unmix. VASP then calculated the cells in r²SCAN+rVV10 at one k-point, without spin. A cell counts as relaxed if no force is over 0.15 eV/Å. A learned potential proposes how the ions follow a strain or a field, and directions in which it slides are pinned. That can leave one cell's modulus a fifth too high. The moduli are Voigt's averages, an upper bound. Neighbours are counted within 1.32 times the cation's usual distance to its three nearest anions, and their means are over the cations. The mean bond length averages each kind of bond's median. The formation energy is from the elements' crystals and molecules, whose runs had their own cutoff and k-meshes, with no correction. The electrons' responses are plain r²SCAN's. ε∞ is from our DFT code, by perturbation theory on a 3×3×3 mesh, with the cells as VASP had relaxed them. The ions' part of κ is VASP's, with Born charges from a finite field at one k-point. The spectrum is VASP's, of independent electrons on a 3×3×3 mesh, with the empty bands raised by HSE06's shift. Tauc's line is fitted where α is 30,000 to 200,000 per cm, and no gap is given where it ends well below the cells' lowest transitions. The index is at 633 nm, from our DFT code's ε∞, with that spectrum's dispersion.", "check_against_measurements": {"summary": "Against measurements on dense films and bulk glasses of oxides and oxynitrides, this method's mean error, and its root-mean-square error in a change, were: density 1% low and 5% (45 cases); Young's modulus 18% low and 21% (29 cases); index 1% high and 3% (34 cases); dielectric constant κ 3% low and 37% (76 cases); Tauc gap 13% low and 23% (31 cases, and 1 with no value). Over amorphous materials of all sorts, they were 1% high and 2% for 50 bond lengths, and 1% high and 13% for 53 coordination numbers. No formation energy or thermal conductivity was compared. Those cases had ε∞ from VASP's finite field at one k-point, so the index and κ with our DFT code's ε∞ haven't been compared with measurements.", "properties": {"density": {"bar": "met", "least_change_taken_as_resolved": "12%"}, "Young's modulus": {"bar": "missed, with an error in a change of 21% (23% among films), against a bar of 11% and 64% for predicting no change", "least_change_taken_as_resolved": "26%"}, "refractive index": {"bar": "missed, with an error in a change of 4.1% among films, against a bar of 3.5% and 19% for predicting no change", "least_change_taken_as_resolved": "7%"}, "dielectric constant κ": {"bar": "missed, with an error in a change of 37% (45% among films), against a bar of 15% and 90% for predicting no change", "least_change_taken_as_resolved": "57%"}, "mean bond length": {"bar": "missed, with an error in a change of 2.7% among films, against a bar of 2% and 22% for predicting no change", "least_change_taken_as_resolved": "4%"}, "mean coordination number": {"bar": "missed, with an error in a change of 13% (15% among films), against a bar of 10% and 69% for predicting no change", "least_change_taken_as_resolved": "17%"}}}, "atoms_in_the_cell": {"Ga": 13, "In": 21, "O": 63, "W": 4}, "density_g_per_cm3": 6.128, "youngs_modulus_gpa": 94.119, "mean_coordination": 5.053, "mean_bond_length_angstrom": 2.045, "formation_energy_ev_per_atom": -1.908, "static_dielectric_constant": 12.955, "refractive_index": 2.037, "tauc_gap_ev": 2.997, "bulk_modulus_gpa": 89.989, "shear_modulus_gpa": 35.498, "electronic_dielectric_constant": 3.964, "hse06_gap_between_levels_at_gamma_ev": 2.965, "failures": [], "structure_from_the_learned_potential": {"cubic_cell_side_angstrom": 11.132, "positions_angstrom": {"Ga": [[10.639, 3.613, 3.755], [8.258, 3.837, 10.364], [4.964, 5.446, 2.934], [0.973, 2.383, 1.366], [10.159, 5.377, 8.501], [10.91, 8.567, 2.474], [2.803, 9.818, 10.062], [2.778, 3.056, 7.29], [7.969, 0.999, 8.792], [0.959, 5.171, 6.082], [9.578, 7.454, 6.412], [7.583, 1.097, 0.716], [4.62, 1.306, 8.871]], "In": [[1.182, 1.658, 9.442], [6.083, 9.812, 9.513], [8.609, 6.035, 3.472], [2.451, 9.508, 2.318], [4.094, 6.745, 6.229], [10.294, 6.859, 0.022], [9.578, 2.599, 6.733], [1.652, 4.928, 10.068], [7.105, 6.887, 8.816], [1.457, 7.748, 7.822], [3.566, 7.168, 11.115], [10.504, 10.67, 10.989], [6.542, 1.195, 5.904], [4.016, 3.586, 0.592], [5.967, 4.327, 5.736], [7.049, 8.856, 5.859], [5.223, 4.41, 8.922], [1.217, 5.771, 2.516], [3.302, 3.206, 4.013], [7.08, 3.113, 2.964], [0.681, 0.663, 4.236]], "O": [[6.551, 8.67, 7.925], [4.619, 3.374, 7.248], [6.222, 0.966, 8.001], [5.165, 8.255, 5.315], [7.6, 6.113, 1.613], [4.306, 10.768, 9.632], [9.323, 9.191, 3.278], [2.932, 1.419, 8.135], [8.308, 7.249, 5.111], [0.175, 3.867, 2.051], [1.434, 7.829, 3.019], [3.104, 4.69, 2.426], [9.551, 0.763, 3.601], [10.232, 6.716, 2.205], [3.366, 9.151, 0.59], [9.002, 9.188, 6.808], [10.855, 2.357, 5.035], [11.01, 1.166, 7.788], [8.166, 7.661, 10.708], [2.096, 3.526, 5.689], [7.012, 0.987, 2.488], [10.942, 10.597, 5.714], [0.639, 10.393, 2.634], [0.173, 7.021, 6.332], [0.322, 5.19, 4.35], [1.953, 1.851, 2.909], [8.595, 0.662, 6.944], [3.79, 5.238, 10.268], [1.552, 6.299, 0.487], [10.571, 4.423, 7.016], [4.208, 5.279, 4.706], [10.86, 8.773, 0.588], [5.046, 6.788, 1.584], [11.0, 1.588, 0.112], [5.432, 3.844, 1.973], [9.328, 10.828, 9.22], [4.964, 2.657, 10.092], [2.881, 8.149, 9.29], [8.579, 2.744, 8.892], [2.409, 5.902, 7.118], [1.388, 10.876, 10.248], [2.492, 0.034, 5.236], [7.602, 3.004, 5.935], [7.301, 10.595, 4.628], [6.626, 5.193, 3.884], [4.039, 9.798, 3.554], [6.994, 8.924, 1.895], [2.847, 8.628, 6.31], [8.825, 10.902, 1.204], [5.657, 7.882, 10.458], [0.224, 9.439, 8.177], [9.77, 4.93, 10.286], [8.878, 6.51, 7.862], [0.351, 6.472, 9.231], [5.733, 5.864, 7.36], [6.919, 5.078, 9.898], [5.32, 2.538, 4.532], [5.066, 10.795, 6.141], [8.885, 3.981, 3.504], [7.903, 2.877, 0.736], [2.122, 3.006, 0.026], [6.962, 0.365, 10.336], [1.489, 3.586, 8.566]], "W": [[8.396, 10.732, 3.097], [10.254, 10.59, 7.357], [3.76, 9.91, 5.333], [6.799, 7.52, 0.891]]}}, "structure_relaxed_by_dft": {"cubic_cell_side_angstrom": 11.11, "positions_angstrom": {"Ga": [[10.622, 3.609, 3.751], [8.251, 3.836, 10.364], [4.941, 5.433, 2.936], [0.946, 2.372, 1.345], [10.14, 5.355, 8.482], [10.904, 8.556, 2.476], [2.796, 9.809, 10.041], [2.756, 3.048, 7.254], [7.958, 0.99, 8.772], [0.966, 5.167, 6.063], [9.56, 7.437, 6.391], [7.585, 1.084, 0.723], [4.602, 1.314, 8.823]], "In": [[1.153, 1.67, 9.416], [6.07, 9.786, 9.509], [8.602, 6.017, 3.471], [2.453, 9.543, 2.292], [4.086, 6.729, 6.224], [10.286, 6.86, 0.013], [9.557, 2.596, 6.72], [1.65, 4.928, 10.035], [7.099, 6.878, 8.808], [1.461, 7.739, 7.813], [3.559, 7.157, 11.106], [10.49, 10.645, 10.971], [6.545, 1.183, 5.875], [3.993, 3.566, 0.589], [5.957, 4.313, 5.729], [7.02, 8.836, 5.858], [5.214, 4.404, 8.909], [1.214, 5.779, 2.51], [3.304, 3.171, 3.978], [7.063, 3.097, 2.955], [0.668, 0.661, 4.231]], "O": [[6.525, 8.653, 7.911], [4.605, 3.357, 7.236], [6.219, 0.998, 7.969], [5.135, 8.243, 5.307], [7.604, 6.076, 1.602], [4.297, 10.746, 9.573], [9.33, 9.166, 3.312], [2.895, 1.408, 8.105], [8.274, 7.232, 5.102], [0.189, 3.87, 2.049], [1.471, 7.836, 3.005], [3.086, 4.682, 2.411], [9.52, 0.761, 3.595], [10.218, 6.711, 2.195], [3.388, 9.148, 0.586], [8.977, 9.166, 6.818], [10.845, 2.35, 5.034], [10.98, 1.164, 7.767], [8.165, 7.654, 10.687], [2.091, 3.53, 5.643], [6.989, 0.966, 2.492], [10.927, 10.546, 5.702], [0.629, 10.394, 2.61], [0.186, 7.025, 6.311], [0.3, 5.208, 4.336], [1.957, 1.827, 2.876], [8.587, 0.655, 6.92], [3.783, 5.228, 10.253], [1.55, 6.296, 0.479], [10.546, 4.42, 6.98], [4.191, 5.259, 4.71], [10.867, 8.758, 0.582], [5.046, 6.772, 1.583], [10.917, 1.604, 0.102], [5.407, 3.817, 1.978], [9.304, 10.782, 9.205], [4.949, 2.649, 10.071], [2.886, 8.131, 9.276], [8.578, 2.743, 8.88], [2.41, 5.883, 7.123], [1.403, 10.893, 10.284], [2.482, 0.068, 5.245], [7.595, 3.008, 5.923], [7.274, 10.564, 4.626], [6.615, 5.189, 3.878], [4.034, 9.802, 3.548], [7.007, 8.887, 1.934], [2.812, 8.617, 6.29], [8.811, 10.841, 1.204], [5.659, 7.862, 10.451], [0.251, 9.437, 8.195], [9.77, 4.922, 10.283], [8.855, 6.489, 7.843], [0.345, 6.477, 9.203], [5.727, 5.854, 7.354], [6.907, 5.073, 9.895], [5.317, 2.519, 4.521], [5.055, 10.767, 6.15], [8.866, 3.96, 3.49], [7.895, 2.871, 0.762], [2.102, 2.991, 0.001], [6.943, 0.358, 10.321], [1.459, 3.593, 8.527]], "W": [[8.371, 10.684, 3.093], [10.238, 10.555, 7.348], [3.74, 9.901, 5.329], [6.797, 7.492, 0.901]]}}, "run_times": ["r²SCAN response to a field in our DFT code, 4 runs (97 to 101 atoms): 29 to 37 s each on one H100."]}